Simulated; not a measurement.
{"title": "AsH₃(g) + Cl* → AsH₂* + HCl(g), at a surface In atom on InAs(110)", "sort": "exchange with a surface group", "process": "epitaxy on InAs from the vapour, or its doping, pretreatment or contamination", "equation": "AsH₃(g) + Cl* → AsH₂* + HCl(g)", "surface": "InAs(110): unreconstructed, and the face of cleavage rather than the usual one of growth. It is clean but for the reacting site. The site is two bonded surface atoms (In and As), of which the first bears Cl and the second H. The step takes place at the first of those two atoms. In the equation, * marks a group on the surface.", "molecules": ["arsine"], "series": [{"series": "exchange with a surface group, as the reaction changes (crystal: InAs; face: (110); cover of the other sites: none; other atom's group: H; at a surface In atom)", "what_changes": "the reaction", "here": "AsH₃(g) + Cl* → AsH₂* + HCl(g)"}, {"series": "exchange with a surface group, as the crystal changes (reaction: AsH₃(g) + Cl* → AsH₂* + HCl(g); face: (110); cover of the other sites: none; other atom's group: H)", "what_changes": "the crystal", "here": "InAs, at a surface In atom"}], "method": {"slab": "The slab has 5 atomic layers, and was built at the bulk's r²SCAN+rVV10 lattice constants. Its lowest layer is held, as is the underside's ending of H. The top's reconstruction and cover were chosen, and weren't tested against others. For this record DFT relaxed all but the 24 held atoms of the slab's 74 (In₃₀As₃₀H₁₃Cl), in a periodic cell of 12.90 by 12.17 Å at 90° (1.57 nm²) that is 27.5 Å high.", "dft": "Plane-wave PAW DFT in our DFT code, with a cutoff of 510 eV (around which the plane waves fade out), a 2×2 mesh of k-points shifted from Γ by 0.5 and 0.5 of a step, Gaussian smearing of 0.02 eV and a dipole correction. Each gas is one molecule in a box, at the same cutoff. Structures were converged on r²SCAN+rVV10's own forces, to 0.03 eV/Å unless a doubt says otherwise, by our optimiser, in which a learned potential only chooses the next point. Each energy is then a single point with a search for lower electronic states, magnetic ones included. The values in HSE06-D3(BJ), rev-vdW-DF2, RPBE and ωB97M-V are such single points on r²SCAN+rVV10's structures, and not those methods' own minima or saddles. RPBE has no dispersion term, so can put a state that dispersion binds, as it does a large adsorbed molecule, far too high.", "search": "Paths were searched with the potential PET-MAD (PET-MAD-S 1.6, learned from r²SCAN without spin), with D3(BJ) added. From 1 choice of reacting atoms it relaxed 102 poses with the bonds half made, tried to climb from 9 of them to saddles, and drove the bonds from 10 other starts, and found 13 paths, repeats included. 3 of the lowest paths were then tried in DFT. The record gives one that runs downhill from the gas if there is one, and otherwise the lowest, preferring those without side reactions. A lower path, or another reaction altogether, may exist. Any barrier between the gas and the path's start wasn't searched for in DFT. For the adsorbed gas, DFT also began from a like step's form, with this step's elements put in and relaxed on a learned potential.", "zero_point_terms": "They are harmonic, from the vibrations of 10 atoms at and around the reacting bonds, with all the others held. Each is for r²SCAN+rVV10's own states, and needn't suit a method whose value is between others.", "warnings": "The optimiser's points go through the program's interface for dynamics, which can warn of a trajectory's energy whenever the search jumps to an unrelated structure. A real change of electronic state at a given structure shows against its single point, and is then listed as a doubt."}, "known_errors": ["This sort of step hasn't been checked against measurements. Where 17 of our saddles' energies from the gas were set against experiments, mostly for small molecules on silicon and metals, r²SCAN+rVV10 was off by 0.38 eV on average (70% of their mean size), and too low in 16. On the same structures the error was 0.30 eV (55%) in rev-vdW-DF2, 0.28 eV (51%) in RPBE.", "In 94 random steps of this kind, a second search with two to four times the tries found a path more than 0.1 eV lower, or one with no barrier, in 6, where barriers averaged 1.0 eV. Six slower ones hadn't ended, and neither search can find a mechanism that wasn't among its routes.", "On our structures, mostly of non-metals, VASP's single points repeated 133 of r²SCAN+rVV10's barriers to 0.008 eV on average (1% of their mean size), and 159 reaction energies to 0.012 eV (1%). A finer k-mesh moved such values by under 0.01 eV on average (under 1%), and by 0.17 eV at most.", "Energies are electronic ones, extrapolated to no smearing, with no zero-point, thermal or entropy terms and no spin–orbit coupling. They hold for this slab and coverage, and the slab's size wasn't varied for this case."], "doubts": ["Some of these results are doubtful; see the notes after them."], "reacting_bonds": {"site_and_mechanism": "the molecule's H atom bonds to the surface group's Cl atom, and the rest of the molecule stays on the surface", "bonds_to_form": ["H76–Cl74"], "bonds_to_break": ["As75–H76"], "pairs_that_the_search_drew_together": ["As75–In8"], "bonds_free_to_break_or_stay": ["In8–Cl74"]}, "outcome": "No saddle was found. The atoms were dragged into the product's bonding, and fell out of it when they were let go. So as far as it was followed, the step needs only the rise to the products apart. The rest of the way to the gas wasn't calculated.", "values": [{"quantity": "rise with no saddle", "definition": "The energy of the products apart less that of the adsorbed complex. r²SCAN+rVV10 found no saddle on the way. The other methods didn't test for one.", "eV": {"r²SCAN+rVV10": 1.59, "HSE06-D3(BJ)": 1.63, "rev-vdW-DF2": 1.34, "RPBE": 0.95, "ωB97M-V": 1.66}, "agreement": "The slab's 4 methods with dispersion span 0.32 eV, or 20% of r²SCAN+rVV10's value.", "zero_point_term_to_add_eV": {"r²SCAN+rVV10": -0.08}}, {"quantity": "adsorption energy", "definition": "The energy of the adsorbed complex less that of the reactants apart. It's negative where the gas binds, before it reacts. Only places near the reacting sites were searched.", "eV": {"r²SCAN+rVV10": -0.78, "HSE06-D3(BJ)": -0.96, "rev-vdW-DF2": -0.61, "RPBE": -0.15, "ωB97M-V": -0.82}, "agreement": "The slab's 4 methods with dispersion agree on the sign, and span 0.35 eV, or 45% of r²SCAN+rVV10's value. RPBE, without dispersion, has the same sign as r²SCAN+rVV10.", "zero_point_term_to_add_eV": {"r²SCAN+rVV10": 0.05}}, {"quantity": "reaction energy", "definition": "The energy of the products apart less that of the reactants apart. It's negative where the step releases energy. The surface after was relaxed from this path's end, and may not be in its lowest form.", "eV": {"r²SCAN+rVV10": 0.81, "HSE06-D3(BJ)": 0.67, "rev-vdW-DF2": 0.73, "RPBE": 0.8, "ωB97M-V": 0.84}, "agreement": "The slab's 4 methods with dispersion agree on the sign, and span 0.17 eV, or 21% of r²SCAN+rVV10's value. RPBE, without dispersion, has the same sign as r²SCAN+rVV10.", "zero_point_term_to_add_eV": {"r²SCAN+rVV10": -0.02}}, {"quantity": "reaction energy to the lowest product found", "definition": "The same equation's energy, to the lowest product of a separate search over sites and conformers, which a learned potential proposed and DFT relaxed. No path to that product was calculated. This case's series take this value. In it In8 is bonded to As75, As5, As20 and As4; As75 is bonded to H78, H77 and In8.", "eV": {"r²SCAN+rVV10": 0.52, "HSE06-D3(BJ)": 0.38, "rev-vdW-DF2": 0.45, "RPBE": 0.51, "ωB97M-V": 0.51}, "agreement": "The slab's 4 methods with dispersion agree on the sign, and span 0.14 eV, or 27% of r²SCAN+rVV10's value. RPBE, without dispersion, has the same sign as r²SCAN+rVV10."}], "states": {"about": "All of these are r²SCAN+rVV10's, unless a key names another method. An atom's number is its place in the cell, and a bonded neighbour is any atom within about 1.3 times the sum of the covalent radii, which at a saddle can be a mere contact. Energies count from the surface before the step, with any arriving gas far away. Stiff vibrations are the harmonic ones above 1300 cm⁻¹, of the atoms around the reacting bonds alone. A slab's gap and edges are those of the whole thin slab at its k-points, surface states and underside included, so they aren't the material's own. Those points omit Γ, so they can overstate even the slab's gap, and serve only to compare states. Where a molecule has no bound empty level, its LUMO is a state of its box. The dipole is the whole cell's, and is positive where its positive end is on top.", "in_order": [{"state": "the surface before the step", "is": "a minimum", "lengths_Å": {"In8–Cl74": 2.39}, "stiff_vibrations_per_cm": [2186], "bonded_neighbours_Å": {"In8": "Cl74 2.39, As5 2.61, As20 2.63, As4 2.73", "Cl74": "In8 2.39"}, "bader_charges_e": {"In8": 1.03, "Cl74": -0.65}, "gap_eV": {"r²SCAN+rVV10": 1.83, "HSE06-D3(BJ)": 2.19}, "band_edges_from_the_vacuum_eV": {"r²SCAN+rVV10": {"highest_filled": -5.65, "lowest_empty": -3.82}, "HSE06-D3(BJ)": {"highest_filled": -5.82, "lowest_empty": -3.63}}, "dipole_e_Å": -0.14}, {"state": "the arriving gas", "is": "a molecule of AsH₃", "lengths_Å": {"As75–H76": 1.52}, "stiff_vibrations_per_cm": [2189, 2204, 2204], "bonded_neighbours_Å": {"As75": "H78 1.52, H77 1.52, H76 1.52", "H76": "As75 1.52"}, "bader_charges_e": {"As75": 0.75, "H76": -0.25}, "homo_lumo_gap_eV": {"r²SCAN+rVV10": 6.79, "HSE06-D3(BJ)": 6.85}}, {"state": "the adsorbed complex", "is": "a minimum off the path, the lowest that was found with the gas whole, which may lie at another site", "energy_eV": -0.78, "lengths_Å": {"As75–H76": 1.5, "As75–In7": 2.81, "H78–As10": 2.75}, "stiff_vibrations_per_cm": [2183, 2195, 2252, 2270], "bonded_neighbours_Å": {"In7": "As6 2.59, As19 2.60, As4 2.65, As75 2.81", "As10": "In1 2.60, In2 2.61, In22 2.66", "As75": "H76 1.50, H77 1.50, H78 1.50, In7 2.81", "H76": "As75 1.50", "H78": "As75 1.50"}, "bader_charges_e": {"In7": 0.81, "As10": -0.67, "As75": 0.7, "H76": -0.19, "H78": -0.16, "sum over the atoms from the gas": 0.14}, "gap_eV": {"r²SCAN+rVV10": 1.86, "HSE06-D3(BJ)": 2.21}, "dipole_e_Å": 0.24, "other_bonds_since_the_reactants": "In7–As75 formed"}, {"state": "the path's start", "is": "a minimum", "energy_eV": -0.59, "lengths_Å": {"H76–Cl74": 4.89, "As75–H76": 1.51, "As75–In8": 5.22, "In8–Cl74": 2.39}, "other_bonds_since_the_reactants": "In2–As75 formed"}, {"state": "the path's end", "is": "no minimum, but the point to which the atoms were dragged", "energy_eV": 0.67, "lengths_Å": {"H76–Cl74": 1.28, "As75–H76": 3.36, "As75–In8": 4.9, "In8–Cl74": 5.15}, "other_bonds_since_the_reactants": "In2–As75 formed"}, {"state": "the surface after the step", "is": "a minimum", "lengths_Å": {"As75–In8": 4.88}, "stiff_vibrations_per_cm": [2161, 2175, 2193], "bonded_neighbours_Å": {"In8": "As5 2.56, As20 2.57, As4 2.66", "As75": "H77 1.52, H78 1.52, In2 2.64"}, "bader_charges_e": {"In8": 0.77, "As75": 0.21}, "gap_eV": {"r²SCAN+rVV10": 1.7, "HSE06-D3(BJ)": 2.06}, "band_edges_from_the_vacuum_eV": {"r²SCAN+rVV10": {"highest_filled": -5.41, "lowest_empty": -3.71}, "HSE06-D3(BJ)": {"highest_filled": -5.58, "lowest_empty": -3.52}}, "dipole_e_Å": 0.02, "other_bonds_since_the_reactants": "In2–As75 formed"}, {"state": "the leaving gas", "is": "a molecule of HCl", "lengths_Å": {"H76–Cl74": 1.28}, "stiff_vibrations_per_cm": [2973], "bonded_neighbours_Å": {"Cl74": "H76 1.28", "H76": "Cl74 1.28"}, "bader_charges_e": {"Cl74": -0.29, "H76": 0.29}, "homo_lumo_gap_eV": {"r²SCAN+rVV10": 7.77, "HSE06-D3(BJ)": 8.29}}]}, "structures": {"about": "Positions in Å of the reacting groups and the atoms that hold them, with the vacuum along +z. The slab is periodic in its plane, so two bonded atoms may be printed a cell apart. The minima and saddles are r²SCAN+rVV10's.", "the path's start": "In2 4.31 -0.46 15.73; As4 2.18 4.60 15.83; As5 6.47 4.20 16.31; In8 4.56 5.94 15.98; As20 4.31 7.49 13.87; Cl74 4.28 7.32 17.92; As75 4.61 1.17 18.11; H76 3.96 2.48 18.49; H77 6.01 1.56 18.48; H78 4.28 0.43 19.37", "the surface after the step": "In2 4.30 -0.23 16.13; As4 2.15 4.62 15.81; As5 6.50 4.20 16.31; In8 4.57 5.69 15.54; As20 4.32 7.57 13.80; As75 4.17 1.55 18.09; H77 5.65 1.39 18.41; H78 3.78 0.46 19.08"}, "notes_on_the_results": {"doubts": ["In the adsorbed complex, from which the rise with no saddle counts, the gas is bonded to In7 and not to the reacting site. It binds there by 0.78 eV in r²SCAN+rVV10, so much of that value may be its release, and not the reaction's own barrier."]}, "run_times": ["relaxations with the learned potential PET-MAD and D3(BJ) (74 atoms): 35 s on 8 vCPUs (AMD EPYC).", "search for the step's paths with the learned potential PET-MAD and D3(BJ), 2 runs (78 atoms): 948 to 1,745 s each on 16 vCPUs (AMD EPYC, Intel Xeon).", "r²SCAN+rVV10 relaxation in our DFT code, with the learned potential PET-MAD choosing the steps, 12 runs (74 to 78 atoms): 78 to 240 s each on 16 vCPUs (AMD EPYC, Intel Xeon, Intel Xeon 6975P-C).", "r²SCAN+rVV10 single point in our DFT code, with a search for lower electronic states, 14 runs (74 to 78 atoms): 174 to 408 s each on 16 vCPUs (AMD EPYC 9755, Intel Xeon, Intel Xeon 6975P-C).", "r²SCAN+rVV10 relaxation of a molecule in our DFT code, with the learned potential PET-MAD choosing the steps, 2 runs (2 to 4 atoms): 10 to 14 s each on 8 vCPUs (AMD EPYC).", "r²SCAN+rVV10 single point of a molecule in our DFT code, with a search for lower electronic states, 2 runs (2 to 4 atoms): 12 to 15 s each on 8 vCPUs (AMD EPYC).", "r²SCAN+rVV10 search for saddles and their ends in our DFT code, with the learned potential PET-MAD choosing the steps (78 atoms): 3,194 s on 16 vCPUs (AMD EPYC).", "rev-vdW-DF2 single point of a molecule in our DFT code, with a search for lower electronic states, 2 runs (2 to 4 atoms): 11 to 15 s each on 8 vCPUs (AMD EPYC).", "RPBE single point of a molecule in our DFT code, with a search for lower electronic states, 2 runs (2 to 4 atoms): 7 to 10 s each on 8 vCPUs (AMD EPYC).", "HSE06-D3(BJ) single point of a molecule in our DFT code, with a search for lower electronic states, 2 runs (2 to 4 atoms): 12 to 16 s each on 8 vCPUs (AMD EPYC).", "ωB97M-V single point of a molecule in our DFT code, with a search for lower electronic states, 2 runs (2 to 4 atoms): 29 to 36 s each on 8 vCPUs (AMD EPYC).", "rev-vdW-DF2 single point in our DFT code, with a search for lower electronic states, 2 runs (74 to 76 atoms): 117 to 146 s each on 16 vCPUs (Intel Xeon, Intel Xeon 6975P-C).", "RPBE single point in our DFT code, with a search for lower electronic states, 2 runs (74 to 76 atoms): 115 to 223 s each on 16 vCPUs (AMD EPYC, Intel Xeon).", "HSE06-D3(BJ) single point in our DFT code, with a search for lower electronic states, 2 runs (74 to 76 atoms): 26 to 29 s each on one H100.", "ωB97M-V single point in our DFT code, with a search for lower electronic states, 2 runs (74 to 76 atoms): 80 to 82 s each on one H100.", "rev-vdW-DF2 single points on 2 structures in our DFT code, with a search for lower electronic states (78 atoms): 440 s on 16 vCPUs (AMD EPYC 9755).", "RPBE single points on 2 structures in our DFT code, with a search for lower electronic states (78 atoms): 246 s on 16 vCPUs (Intel Xeon 6975P-C).", "HSE06-D3(BJ) single points on 2 structures in our DFT code, with a search for lower electronic states (78 atoms): 52 s on one H100.", "ωB97M-V single points on 2 structures in our DFT code, with a search for lower electronic states (78 atoms): 185 s on one H100.", "r²SCAN+rVV10 force constants by finite differences in our DFT code, 3 runs (74 to 78 atoms): 835 to 2,360 s each on 16 vCPUs (AMD EPYC 9755, Intel Xeon 6975P-C).", "r²SCAN+rVV10 force constants by finite differences in our DFT code, 2 runs (2 to 4 atoms): 29 to 38 s each on 8 vCPUs (AMD EPYC).", "search for the lowest product with the learned potential PET-MAD and D3(BJ), 2 runs (78 atoms): 321 to 340 s each on 16 vCPUs (AMD EPYC)."]}